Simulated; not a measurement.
{"molecule": "TeCl(NEtMe)", "what": "The cross section and rate for the ionisation of chloro(ethylmethylamido)tellurium by electrons, with its polarisability, in the gas", "formula": "C3H8ClNTe", "ligands": {"NEtMe": "ethylmethylamido"}, "about": "Each species is calculated as one molecule in vacuum, in its lowest form found. Molecules are chosen to fill series, and some have never been made.", "series": ["The ions of MCl(NEtMe), in the gas", "The ions of Te(NEtMe)X, in the gas", "The ions of TeClX, in the gas", "The ions of TeCl₂₋ₙ(NEtMe)ₙ, in the gas"], "method": {"structure": "The lowest form found of the neutral, a singlet, from starts that the learned potential OrbMol-v2 proposed. It was relaxed in ωB97X-D3(BJ), in PySCF.", "cross_section": "The binary-encounter-Bethe (BEB) model of Kim and Rudd (Phys. Rev. A 50, 3954), a formula with no fitted constant, on the binding and kinetic energies of Hartree–Fock orbitals from PySCF 2.15.1. Those are in def2-TZVP. The level with the largest share (93%) of the orbital that ωB97X-D3(BJ)'s ion lacks is moved to ωB97M-V's vertical ionisation energy, as is any that lies above that, and the others keep Hartree–Fock's energies, which are often too deep. The rates depend strongly on those levels, so they're rougher than the peak. It's the total over all the ions that a collision gives, but leaves out excitation followed by autoionisation. Orbitals of like energies are listed together. Atoms beyond Ne have that basis uncontracted, and SBKJC core potentials, after Huo and Kim (Chem. Phys. Lett. 319, 576). Ionisation from those cores is left out.", "on_G₀W₀'s_levels": "The same sum, on ωB97X-D3(BJ)'s orbitals in that basis, with their binding energies from PySCF's G₀W₀ (density-fitted, by analytic continuation), and with no level moved. Each estimates a band of the photoelectron spectrum, without spin–orbit coupling, though beyond about 20 eV a real band often breaks up into satellites. Levels that DFT puts deeper than 40 eV only keep DFT's energies, and are marked so. A level's make-up is Löwdin's, in the free atoms' orbitals.", "dipole_and_polarisability": "ωB97M-V without its VV10 term, in PySCF, with all electrons in x2c-TZVPPall and diffuse functions. The polarisability is the electronic part alone, from the dipole in small static fields."}, "checks_against_measurements": ["On 13 measured peak cross sections of main-group molecules (etchants, CO2 and halides of Si, Ga, Ge and Sn), BEB on Hartree–Fock's levels is off by a mean of 1.54 Å² (20.6%), and it misses the limits that were set beforehand (20% in values, 50% in their differences, and 85% of those with the right sign). Its mean signed error is -9.8%, and its largest is 3.71 Å². Its differences between related molecules are 38% off, and 10 of the 11 that are clearly not zero have the right sign. On those 13, BEB on G₀W₀'s levels is off by 22.7%, and misses the limits too. On 7 more (alcohols, oxides of nitrogen and C2H2), which are too few to judge, the two are off by 12.5% and 20.6%, or 16.1% and 19.5% with a rough value for SiMe4.", "The rates, and the cross sections away from the peak, aren't checked.", "On 240 measured photoelectron bands up to 20 eV, of 50 small closed-shell molecules with no metal (matched in order), G₀W₀ is off by a mean of 0.24 eV (1.6%) and at most 1.0 eV, which passes the limit of 3% that was set beforehand. On 58 measured first bands of closed shells, many with heavy atoms, G₀W₀ is off by a mean of 0.15 eV (1.3%) and at most 0.5 eV, which passes the limit of 3% that was set beforehand. Radicals' aren't checked.", "On 16 measured polarisabilities (of hydrides, halides, three metallocenes and OsO4), ωB97M-V is off by a mean of 0.31 Å³ (3.6%), which passes the limit of 6% that was set beforehand, as do its trends. It had no case like this one, so this counts as unchecked."], "vertical_ionisation_energy_eV": {"ωB97M-V": 8.26, "PBE0-D3(BJ)": 8.1, "r²SCAN-D4": 7.98, "B2GP-PLYP-D3(BJ)": 8.15, "CCSD(T)": 8.23}, "Hartree–Fock_orbitals_[binding_eV,kinetic_eV,electrons]": [[8.4, 15.8, 2, "moved to the ionisation energy"], [10.3, 41.3, 2], [11.6, 26.5, 2], [12.7, 21.4, 4], [13.4, 28.7, 2], [13.9, 30.9, 2], [14.3, 30.6, 2], [15.1, 28.3, 2], [15.4, 30.1, 2], [16.6, 30.5, 2], [17.4, 24.2, 2], [17.5, 28.6, 2], [20.5, 27.5, 2], [23.1, 28.4, 2], [25.1, 35.2, 2], [27.6, 36.9, 2], [29.1, 14.1, 2], [33.2, 44.8, 2], [306.1, 435.9, 6], [424.0, 601.9, 2]], "BEB_cross_section_Å²": {"10 eV": 0.546, "12 eV": 1.35, "15 eV": 3.28, "20 eV": 7.3, "30 eV": 12.9, "50 eV": 17.3, "70 eV": 18.0, "100 eV": 17.3, "200 eV": 13.4, "500 eV": 7.68, "1000 eV": 4.62}, "its_peak": {"eV": 69, "Å²": 18.0}, "BEB_rate_coefficient_for_Maxwellian_electrons_m³_per_s": {"kT = 2 eV": {"value": 7.5e-16, "with_the_methods'_highest_and_lowest_ionisation_energies": [7.5e-16, 8.7e-16]}, "kT = 3 eV": {"value": 4.9e-15, "with_the_methods'_highest_and_lowest_ionisation_energies": [4.9e-15, 5.4e-15]}, "kT = 5 eV": {"value": 2.8e-14, "with_the_methods'_highest_and_lowest_ionisation_energies": [2.8e-14, 2.9e-14]}, "kT = 10 eV": {"value": 1.3e-13, "with_the_methods'_highest_and_lowest_ionisation_energies": [1.3e-13, 1.4e-13]}}, "on_G₀W₀'s_levels": {"G₀W₀_levels_[binding_eV,kinetic_eV,electrons,make-up]": [[8.2, 16.8, 2, "82% Te 5p"], [9.2, 42.1, 2, "61% N 2p"], [11.0, 27.5, 2, "63% Cl 3p"], [11.6, 21.0, 2, "84% Cl 3p"], [12.1, 22.1, 2, "48% Cl 3p, 28% Te 5p"], [12.7, 29.3, 2, "44% C 2p, 39% H 1s"], [13.1, 30.5, 2, "36% C 2p, 27% H 1s"], [13.4, 31.1, 2, "56% C 2p, 23% H 1s"], [14.3, 29.8, 4, "54% C 2p, 28% H 1s"], [15.3, 30.6, 2, "52% C 2p, 20% H 1s"], [16.1, 29.9, 2, "49% C 2p, 23% N 2p"], [16.2, 24.7, 2, "48% C 2p, 21% H 1s"], [18.7, 31.7, 2, "24% H 1s, 23% C 2p"], [20.6, 27.6, 2, "25% Te 5s, 20% C 2s"], [22.2, 34.1, 2, "32% C 2s, 25% H 1s"], [24.2, 37.8, 2, "53% C 2s, 26% H 1s"], [24.5, 14.4, 2, "81% Cl 3s"], [28.2, 45.0, 2, "45% N 2s, 23% C 2s"], [280.1, 435.5, 6, "99% C 1s", "DFT's"], [392.9, 601.4, 2, "100% N 1s", "DFT's"]], "BEB_cross_section_Å²": {"10 eV": 0.669, "12 eV": 1.68, "15 eV": 4.21, "20 eV": 8.85, "30 eV": 15.1, "50 eV": 19.7, "70 eV": 20.3, "100 eV": 19.3, "200 eV": 14.8, "500 eV": 8.43, "1000 eV": 5.05}, "its_peak": {"eV": 66, "Å²": 20.3}, "BEB_rate_coefficient_for_Maxwellian_electrons_m³_per_s": {"kT = 2 eV": 9.4e-16, "kT = 3 eV": 6.1e-15, "kT = 5 eV": 3.4e-14, "kT = 10 eV": 1.6e-13}, "agreement": "Its first level, at 8.18 eV, is 1% below ωB97M-V's vertical ionisation energy without its spin–orbit shift. Its peak is 13% above that on Hartree–Fock's levels, and its rate at kT = 3 eV is 24% above theirs."}, "in_ωB97M-V": {"dipole_moment_D": 2.62, "mean_polarisability_Å³": 15.1}, "atoms_in_ωB97X-D3(BJ)_Å": "Te 0.000 0.000 0.000; Cl -0.879 1.261 -1.800; C 2.803 0.636 -2.314; C 2.754 -0.239 -1.064; N 1.486 -0.942 -0.849; C 1.183 -1.987 -1.820; H 2.034 1.422 -2.271; H 2.638 0.048 -3.230; H 3.790 1.119 -2.400; H 3.548 -1.006 -1.106; H 2.950 0.374 -0.171; H 0.928 -1.583 -2.816; H 0.332 -2.585 -1.465; H 2.058 -2.650 -1.928", "run_times": ["ωB97X-D3(BJ) relaxations of a neutral species, with its vibrations, and its single points in four functionals and with spin–orbit coupling, and its ions at that structure, its Hartree–Fock orbitals and its dipole in small fields, in PySCF (14 atoms): 996 s on 8 vCPUs (AMD EPYC).", "ωB97X-D3(BJ) single points of a neutral and its cation, with the neutral's Hartree–Fock orbitals and G0W0 levels, in PySCF (14 atoms): 94 s on 8 vCPUs (AMD EPYC)."]}